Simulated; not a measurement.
{"material": "amorphous SiO₂/largely crystalline HfO₂ with an oxide layer of 75% Lu and 25% Ge", "family": "dipole layers between amorphous silica and largely crystalline hafnia", "design": {"dopant": "Ge", "codopant": "Lu", "share": 75}, "added_cations_1e14_per_cm2": {"Ge": 1.81, "Lu": 5.44}, "method": "Learned potentials made this structure. NEP89 quenched the two films, and PET-MAD relaxed them, and then, with every mass set to 25 u, melted the middle of the stack at 5000 K, held it at 3200 K for 4.5 ps, cooled it to 1400 K in 9 ps and then to 100 K, and relaxed it. r²SCAN at 500 eV (PAW, Γ point, dipole correction) then relaxed it for up to 12 steps, towards 0.12 eV/Å. Atoms tagged 0 stayed where the potentials put them, and those tagged 2 moved as one body. The undoped stacks' and crystalline oxides' values were calculated beforehand in the DFT code, with the same PAW files. A threshold shift is the vacuum step of a blank, which is the same stack with a layer of HfO₂, less this stack's.", "check_against_measurements": "This method missed its check: for six elements, differences between mean shifts were 0.32 V off, where 0.25 was allowed and predicting no change gives 0.44. That supports a large change's direction, and not its size. The other quantities are unchecked. No measured shift was compared for Ge. No measured shift was compared for Lu.", "limits": "There is no silicon channel, gate metal or fixed charge, and the layer was put at the interface by hand. The potentials have no explicit long-range electrostatics. PET-MAD's energies favour large dipoles more than r²SCAN's do, so it probably exaggerates differences between layers. The slab's free faces can set its gap. The melt's height is fixed by an assumed volume for each oxide, which the added thickness mostly repeats.", "note": "This is one small glass. Its step scatters from glass to glass by 0.6 to 1.2 V, depending on the layer, so only the mean of many is a prediction. A state's shares are as the DFT code divides it among the atoms, and another division would give other shares.", "zero_of_the_shifts": "The blank only adds HfO₂ to HfO₂, which should shift nothing, yet its vacuum step lies 0.26 ± 0.05 V from that of the stack with no layer, for an unknown cause. So the zero of these shifts is unsure by about that much, and those from the blank were mostly more negative than the measured ones. This layer's mean shift is negative from the blank and positive from the stack with no layer, so the calculation doesn't show which way it moves a threshold.", "threshold_shift_of_all_cells_V": {"mean": -0.256, "standard_error": 0.082, "cells": 127, "mean_from_the_stack_with_no_layer": 0.015}, "r2SCAN": {"vacuum_step_hafnia_less_silica_eV": -0.216, "slab_gap_eV": 3.852, "highest_filled_state_shares": {"O": 0.92, "Si": 0.0, "Hf": 0.03, "Lu": 0.05, "Ge": 0.0}, "lowest_empty_state_shares": {"O": 0.64, "Si": 0.07, "Hf": 0.13, "Lu": 0.12, "Ge": 0.04}, "threshold_shift_V": -0.955, "largest_force_left_eV_per_angstrom": 0.112, "dopants": {"Ge": {"effective_coordination_number": 3.87, "oxygen_bond_angstrom": 1.759, "share_of_its_oxygens_on_Si": 0.14, "share_of_its_oxygens_on_Hf": 0.43}, "Lu": {"effective_coordination_number": 5.02, "oxygen_bond_angstrom": 2.193, "share_of_its_oxygens_on_Si": 0.18, "share_of_its_oxygens_on_Hf": 0.68}}, "Si_O_Si_bridges": 46, "oxygens_on_one_Si": 4, "O_O_bonds": 0}, "structure_from_the_learned_potentials": {"cell_angstrom": [10.5, 10.5, 29.0], "elements": "O O O O O Si Si O O O O O O O Si O O Si O O O Si Si Si Si O O Si O O O Si O Si O O O O O O O Si O O O Si O Si O O Si Si O O Si O Si O O Si Si O O O Si O Si O O Si O Si Hf Hf Hf Hf Hf O O O O Hf O O Hf O Hf Hf Hf O O O O Hf O Hf O O O O O O O O O O O O O O O Hf Hf O Hf O Hf O O O Hf O Hf O O O O Hf O Hf O Hf Hf Hf O O O O O O O O O Hf Lu O Lu Lu O O O O O Ge O O Lu O O Ge Lu Lu O O O", "tags": "111011110011111000011110100010110000011011011000010000010010110001100001212121212122212122111222111222212211211212212212111122111111212212212211111111111111111111111", "positions_angstrom": [[3.337, 8.783, 12.591], [2.498, 7.564, 10.443], [2.081, 4.607, 10.05], [6.349, 4.383, 5.712], [6.972, 8.931, 9.299], [3.408, 7.295, 11.792], [1.752, 3.607, 11.275], [2.838, 6.368, 12.948], [3.03, 7.819, 6.065], [0.044, 4.913, 8.443], [10.425, 0.301, 9.884], [8.302, 3.452, 12.278], [7.921, 9.874, 11.694], [6.75, 4.86, 11.068], [2.887, 10.188, 11.891], [4.617, 9.996, 6.233], [5.6, 1.878, 5.719], [1.66, 4.864, 8.499], [2.139, 3.711, 7.467], [0.511, 3.98, 12.259], [7.505, 7.338, 11.315], [7.681, 3.571, 10.744], [2.491, 8.8, 9.368], [7.954, 4.515, 5.977], [6.326, 6.372, 10.766], [3.749, 8.804, 8.414], [10.024, 2.492, 7.398], [2.183, 3.877, 5.846], [6.779, 2.611, 9.824], [4.959, 3.397, 7.792], [1.322, 10.443, 12.269], [9.792, 3.038, 12.866], [3.728, 3.622, 5.416], [8.817, 10.15, 6.113], [9.662, 0.844, 5.381], [1.021, 2.878, 5.251], [1.15, 9.013, 8.411], [5.652, 2.766, 12.466], [6.3, 6.429, 9.152], [2.187, 6.271, 7.904], [1.496, 2.124, 10.695], [4.303, 2.357, 11.799], [5.723, 0.973, 8.191], [9.436, 8.502, 9.898], [2.838, 10.102, 10.284], [6.803, 7.678, 8.264], [1.872, 5.429, 5.437], [10.202, 9.527, 8.895], [5.679, 7.827, 7.094], [3.759, 0.93, 12.405], [5.149, 3.364, 6.164], [10.038, 2.383, 5.77], [9.385, 9.998, 7.614], [8.171, 4.303, 7.592], [5.798, 0.552, 6.609], [4.29, 2.301, 10.161], [9.48, 3.697, 8.34], [8.848, 3.365, 5.23], [9.938, 1.583, 12.189], [4.233, 8.568, 6.899], [7.97, 8.711, 10.588], [9.078, 3.488, 9.895], [7.244, 10.468, 6.229], [8.555, 5.945, 5.46], [9.135, 7.288, 6.179], [3.099, 3.476, 12.237], [5.415, 2.35, 8.983], [8.223, 7.359, 7.538], [0.26, 7.228, 6.357], [1.817, 6.752, 6.392], [8.934, 8.699, 5.378], [0.517, 0.936, 11.22], [0.901, 1.395, 23.333], [4.725, 6.368, 17.336], [3.495, 3.145, 22.248], [2.804, 9.713, 18.213], [8.744, 6.645, 22.225], [6.379, 2.148, 18.339], [2.379, 4.894, 21.953], [3.719, 7.87, 18.303], [7.624, 4.896, 21.941], [0.038, 5.882, 16.31], [4.866, 3.149, 23.722], [7.308, 10.139, 23.758], [6.16, 1.393, 23.345], [0.853, 6.735, 19.751], [3.496, 6.647, 22.246], [10.143, 8.334, 19.65], [8.742, 10.145, 22.224], [2.053, 3.142, 23.77], [8.806, 6.536, 20.043], [6.048, 7.056, 19.022], [8.578, 6.723, 16.09], [6.161, 4.895, 23.342], [10.11, 3.144, 23.7], [0.905, 4.892, 23.335], [0.644, 7.761, 16.222], [0.933, 9.402, 18.57], [9.293, 10.316, 20.031], [4.906, 1.401, 21.763], [4.906, 8.395, 21.762], [7.309, 6.645, 23.756], [2.051, 6.645, 23.762], [3.562, 9.952, 20.047], [7.625, 8.394, 21.938], [10.153, 1.398, 21.744], [9.111, 3.175, 20.122], [1.157, 3.158, 19.466], [10.153, 8.399, 21.745], [4.51, 1.563, 16.082], [1.066, 5.678, 14.714], [6.162, 8.392, 23.34], [10.457, 4.983, 19.584], [7.309, 3.146, 23.758], [0.905, 8.396, 23.333], [5.99, 7.721, 16.132], [3.494, 10.148, 22.245], [4.865, 10.148, 23.717], [0.064, 0.382, 15.639], [2.05, 10.145, 23.766], [8.873, 1.644, 15.724], [3.506, 6.356, 15.742], [7.308, 0.484, 18.51], [6.751, 10.009, 20.144], [10.112, 6.646, 23.7], [4.865, 6.646, 23.722], [9.2, 1.524, 17.867], [5.308, 8.82, 19.69], [3.087, 9.552, 15.976], [2.327, 3.367, 17.753], [8.758, 8.315, 18.135], [10.2, 1.656, 19.606], [8.742, 3.146, 22.225], [5.597, 3.169, 16.807], [2.377, 1.397, 21.95], [10.153, 4.893, 21.747], [8.259, 8.582, 14.367], [2.38, 8.398, 21.952], [4.903, 4.9, 21.762], [4.906, 4.083, 15.014], [10.109, 10.151, 23.699], [7.624, 1.394, 21.947], [1.243, 5.044, 17.691], [7.802, 6.447, 18.182], [9.458, 9.094, 16.25], [2.239, 1.24, 17.748], [2.176, 1.033, 15.656], [2.287, 7.682, 14.815], [7.642, 10.496, 16.493], [7.3, 2.958, 15.721], [4.054, 4.323, 17.839], [4.894, 6.822, 11.359], [6.905, 6.006, 13.83], [7.461, 9.94, 13.406], [8.132, 0.896, 14.02], [5.431, 9.966, 17.995], [5.353, 10.097, 15.875], [2.085, 3.155, 15.771], [9.281, 5.076, 17.935], [7.229, 7.194, 14.983], [2.968, 4.631, 14.394], [6.666, 3.92, 13.903], [9.74, 3.091, 14.458], [6.423, 5.212, 17.25], [5.833, 9.671, 13.826]]}, "structure_after_r2SCAN": {"cell_angstrom": [10.5, 10.5, 29.0], "elements": "O O O O O Si Si O O O O O O O Si O O Si O O O Si Si Si Si O O Si O O O Si O Si O O O O O O O Si O O O Si O Si O O Si Si O O Si O Si O O Si Si O O O Si O Si O O Si O Si Hf Hf Hf Hf Hf O O O O Hf O O Hf O Hf Hf Hf O O O O Hf O Hf O O O O O O O O O O O O O O O Hf Hf O Hf O Hf O O O Hf O Hf O O O O Hf O Hf O Hf Hf Hf O O O O O O O O O Hf Lu O Lu Lu O O O O O Ge O O Lu O O Ge Lu Lu O O O", "tags": "111011110011111000011110100010110000011011011000010000010010110001100001212121212122212122111222111222212211211212212212111122111111212212212211111111111111111111111", "positions_angstrom": [[3.234, 8.741, 12.549], [2.458, 7.543, 10.381], [2.088, 4.604, 10.037], [6.349, 4.383, 5.712], [6.98, 8.953, 9.256], [3.351, 7.269, 11.732], [1.726, 3.593, 11.243], [2.704, 6.305, 12.798], [3.03, 7.819, 6.065], [0.044, 4.913, 8.443], [10.376, 0.289, 9.904], [8.278, 3.532, 12.242], [7.926, 9.91, 11.605], [6.69, 4.859, 11.016], [2.843, 10.17, 11.878], [4.617, 9.996, 6.233], [5.6, 1.878, 5.719], [1.66, 4.864, 8.499], [2.139, 3.711, 7.467], [0.511, 3.978, 12.252], [7.494, 7.357, 11.272], [7.651, 3.588, 10.72], [2.48, 8.799, 9.352], [7.954, 4.515, 5.977], [6.297, 6.391, 10.773], [3.749, 8.804, 8.414], [10.024, 2.492, 7.398], [2.183, 3.877, 5.846], [6.772, 2.624, 9.783], [4.959, 3.397, 7.792], [1.292, 10.488, 12.279], [9.738, 3.094, 12.861], [3.728, 3.622, 5.416], [8.817, 10.15, 6.113], [9.662, 0.844, 5.381], [1.021, 2.878, 5.251], [1.15, 9.013, 8.411], [5.661, 2.72, 12.361], [6.281, 6.447, 9.149], [2.187, 6.271, 7.904], [1.428, 2.131, 10.636], [4.284, 2.314, 11.759], [5.723, 0.973, 8.191], [9.439, 8.471, 9.862], [2.789, 10.097, 10.275], [6.803, 7.678, 8.264], [1.872, 5.429, 5.437], [10.202, 9.527, 8.895], [5.679, 7.827, 7.094], [3.744, 0.894, 12.379], [5.149, 3.364, 6.164], [10.038, 2.383, 5.77], [9.385, 9.998, 7.614], [8.171, 4.303, 7.592], [5.798, 0.552, 6.609], [4.255, 2.258, 10.121], [9.48, 3.697, 8.34], [8.848, 3.365, 5.23], [9.912, 1.624, 12.214], [4.233, 8.568, 6.899], [7.975, 8.716, 10.544], [9.064, 3.478, 9.883], [7.244, 10.468, 6.229], [8.555, 5.945, 5.46], [9.135, 7.288, 6.179], [3.074, 3.418, 12.183], [5.402, 2.346, 8.978], [8.223, 7.359, 7.538], [0.26, 7.228, 6.357], [1.817, 6.752, 6.392], [8.934, 8.699, 5.378], [0.462, 0.961, 11.225], [0.426, 1.386, 23.083], [4.417, 6.298, 17.181], [3.021, 3.136, 21.998], [2.364, 9.636, 17.958], [8.269, 6.636, 21.975], [6.105, 2.061, 18.155], [1.904, 4.884, 21.703], [3.359, 7.834, 18.072], [7.149, 4.886, 21.69], [-0.263, 5.811, 16.068], [4.392, 3.14, 23.472], [6.834, 10.13, 23.508], [5.686, 1.384, 23.094], [0.466, 6.736, 19.502], [3.022, 6.637, 21.996], [9.719, 8.302, 19.423], [8.267, 10.135, 21.974], [1.578, 3.133, 23.52], [8.42, 6.53, 19.802], [5.698, 7.039, 18.801], [8.296, 6.624, 15.858], [5.686, 4.885, 23.092], [9.636, 3.135, 23.45], [0.43, 4.883, 23.085], [0.372, 7.69, 16.033], [0.456, 9.375, 18.24], [8.843, 10.307, 19.764], [4.431, 1.392, 21.513], [4.431, 8.386, 21.512], [6.835, 6.636, 23.506], [1.576, 6.636, 23.512], [3.12, 9.92, 19.77], [7.15, 8.385, 21.688], [9.678, 1.389, 21.494], [8.726, 3.175, 19.87], [0.81, 3.114, 19.257], [9.679, 8.39, 21.495], [4.304, 1.493, 15.838], [0.848, 5.671, 14.515], [5.688, 8.383, 23.09], [10.104, 4.96, 19.363], [6.834, 3.137, 23.508], [0.43, 8.387, 23.083], [5.783, 7.678, 15.969], [3.019, 10.139, 21.995], [4.39, 10.139, 23.467], [-0.17, 0.418, 15.436], [1.575, 10.136, 23.516], [8.608, 1.655, 15.599], [3.272, 6.337, 15.562], [7.002, 0.372, 18.331], [6.315, 9.998, 19.982], [9.637, 6.637, 23.45], [4.39, 6.637, 23.472], [8.914, 1.489, 17.661], [4.908, 8.796, 19.46], [2.799, 9.502, 15.746], [2.01, 3.309, 17.554], [8.359, 8.311, 17.902], [9.831, 1.664, 19.415], [8.267, 3.136, 21.975], [5.344, 3.088, 16.634], [1.903, 1.388, 21.7], [9.678, 4.884, 21.497], [8.174, 8.609, 14.228], [1.905, 8.389, 21.702], [4.429, 4.89, 21.512], [4.718, 4.055, 14.825], [9.634, 10.141, 23.449], [7.15, 1.385, 21.697], [0.925, 4.971, 17.466], [7.454, 6.42, 17.928], [9.315, 9.144, 16.154], [1.963, 1.178, 17.5], [1.947, 1.002, 15.392], [2.014, 7.635, 14.638], [7.393, 10.477, 16.262], [7.094, 3.004, 15.6], [3.746, 4.242, 17.631], [4.853, 6.857, 11.316], [6.658, 6.103, 13.586], [7.364, 9.964, 13.29], [7.897, 0.991, 13.842], [5.191, 9.876, 17.757], [5.111, 10.011, 15.663], [1.871, 3.114, 15.566], [8.962, 5.064, 17.721], [7.017, 7.268, 14.766], [2.778, 4.61, 14.263], [6.522, 4.002, 13.801], [9.598, 3.179, 14.444], [6.098, 5.141, 17.085], [5.749, 9.522, 13.634]]}, "run_times": ["melt and quench of 2 cells with the learned potential PET-MAD, 64 runs (165 atoms): 2,014 to 6,081 s each on 4 vCPUs (AMD EPYC, Intel Xeon).", "r²SCAN relaxation, 128 runs (165 atoms): 111 to 1,196 s each on 16 vCPUs (AMD EPYC, Intel Xeon).", "HSE06 single point, 4 runs (165 atoms): 721 to 975 s each on 16 vCPUs (AMD EPYC, Intel Xeon)."]}